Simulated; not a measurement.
{"formula": "C16H38Br2N2O2", "space_group": "P-1", "property": "relaxed structure and formation energy", "method": {"name": "r²SCAN+rVV10", "program": "dft", "known_error": "On molecular and organic crystals with hydrogen in our tests, none with a Hubbard U, it put 14 formation energies 0.1 eV per atom below their measured enthalpies, and made volumes 5% too small, on average. Its competing phases and elements may have used any of our builds. Put on one zero, their energies agreed within 0.13 meV per atom in nine of ten, but about one magnetic run in fifty ended in another state."}, "notes": ["The hull is built from a list of measured and predicted phases of these elements, in the same method. Most of those were relaxed by a learned potential and then loosely by DFT, which in a few left the potential's cell as it was.", "The formation energy leaves out zero-point energy, which matters with so much hydrogen.", "The cohesive energy is relative to free atoms, and not to free molecules.", "An organic compound can lie far above the hull and still keep, since its bonds change only over high barriers.", "The groups are judged by their atoms' distances, and leave out bonds to metals.", "A label such as C1 counts that element's sites, in the structure's order.", "The formation energy is relative to graphite, H₂ molecules, O₂ molecules, N₂ molecules and solid Br₂.", "Our list of phases has no other structure of this formula, so none was compared.", "In a crystal of molecules, the gap in r²SCAN+rVV10 was typically 35 to 45% narrower than by G₀W₀ in our tests."], "structure": {"cell": {"a": 8.214, "b": 7.932, "c": 8.557, "alpha": 82.84, "beta": 77.31, "gamma": 65.45}, "sites": [["C", "2i", 0.0532, 0.1408, 0.3493], ["C", "2i", 0.0614, 0.2884, 0.2196], ["C", "2i", 0.2527, -0.0021, 0.3394], ["C", "2i", 0.255, 0.3784, 0.3434], ["C", "2i", 0.3061, 0.3712, 0.0481], ["C", "2i", 0.3642, 0.0773, 0.21], ["C", "2i", 0.4176, 0.4801, 0.4982], ["C", "2i", 0.4322, 0.3967, 0.3412], ["H", "2i", 0.0011, 0.1987, 0.4683], ["H", "2i", 0.0357, 0.9212, 0.6722], ["H", "2i", 0.0376, 0.5703, 0.7553], ["H", "2i", 0.0547, 0.2511, 0.1032], ["H", "2i", 0.127, 0.8289, 0.0801], ["H", "2i", 0.1438, 0.5158, 0.3422], ["H", "2i", 0.2068, 0.9217, 0.932], ["H", "2i", 0.2223, 0.301, 0.4516], ["H", "2i", 0.2258, 0.5201, 0.0513], ["H", "2i", 0.2708, 0.8628, 0.3042], ["H", "2i", 0.2944, -0.0192, 0.4551], ["H", "2i", 0.28, 0.3124, 0.9524], ["H", "2i", 0.295, 0.6093, 0.5157], ["H", "2i", 0.3746, 0.0286, 0.0931], ["H", "2i", 0.3991, 0.3855, 0.5988], ["H", "2i", 0.4506, 0.3409, 0.0319], ["H", "2i", 0.4587, 0.4866, 0.24], ["H", "2i", 0.4993, 0.0512, 0.2297], ["H", "2i", 0.4514, 0.7379, 0.6723], ["O", "2i", 0.2414, 0.8175, 0.0093], ["N", "2i", 0.2507, 0.2832, 0.2029], ["Br", "2i", 0.1413, 0.1795, 0.7594]], "relaxed_in": "r²SCAN+rVV10", "before_relaxation": {"source": "a measured one from the Crystallography Open Database", "space_group": "P-1", "cell": {"a": 8.271, "b": 8.312, "c": 8.63, "alpha": 81.43, "beta": 78.23, "gamma": 66.54}, "sites": [["C", "2i", 0.0566, 0.1508, 0.3419], ["C", "2i", 0.0661, 0.2962, 0.216], ["C", "2i", 0.2492, 0.0205, 0.339], ["C", "2i", 0.2563, 0.3848, 0.3416], ["C", "2i", 0.3086, 0.3789, 0.0492], ["C", "2i", 0.3616, 0.0984, 0.2166], ["C", "2i", 0.4158, 0.4874, 0.4941], ["C", "2i", 0.4325, 0.3953, 0.3485], ["H", "2i", 0.0072, 0.1971, 0.4454], ["H", "2i", 0.0171, 0.9051, 0.6825], ["H", "2i", 0.023, 0.5909, 0.7528], ["H", "2i", 0.0473, 0.2739, 0.1152], ["H", "2i", 0.152, 0.819, 0.075], ["H", "2i", 0.167, 0.5035, 0.3368], ["H", "2i", 0.212, 0.909, 0.946], ["H", "2i", 0.2215, 0.3243, 0.4397], ["H", "2i", 0.2361, 0.5024, 0.0448], ["H", "2i", 0.2623, 0.907, 0.31], ["H", "2i", 0.2845, 0.0051, 0.4424], ["H", "2i", 0.2937, 0.327, 0.9636], ["H", "2i", 0.3186, 0.6015, 0.4912], ["H", "2i", 0.3855, 0.0495, 0.1152], ["H", "2i", 0.3856, 0.4191, 0.5885], ["H", "2i", 0.4317, 0.3627, 0.0398], ["H", "2i", 0.4674, 0.4598, 0.2534], ["H", "2i", 0.4744, 0.075, 0.2502], ["H", "2i", 0.4761, 0.7223, 0.6464], ["O", "2i", 0.2381, 0.815, 0.004], ["N", "2i", 0.253, 0.2928, 0.204], ["Br", "2i", 0.1439, 0.1826, 0.764]]}}, "values": {"formation_energy_eV_per_atom": -0.276, "energy_above_hull_meV_per_atom": 90, "cohesive_energy_eV_per_atom": 4.12, "band_gap_eV": 5.57, "gap_is_direct": false, "least_direct_gap_eV": 5.71, "density_g_per_cm3": 1.51, "volume_Å3_per_atom": 8.24, "magnetic_order": "none", "covalent_groups_of_non_metals_per_formula_unit": {"C16H34N2": 1, "H2O": 2}, "dimensions_of_bonding": 0, "is_polar": false, "nearest_neighbours_Å": {"H–O": 0.98, "C–H": 1.09, "C–N": 1.49, "H–Br": 2.31}, "neighbours": {"C1, C3, C7 and C8": "2 H at 1.09 to 1.10 Å (106 to 109° apart) and 2 C at 1.52 to 1.55 Å (C–C–C 105 to 113°)", "C2, C4 and C6": "2 H at 1.09 Å (109 to 110° apart), 1 N at 1.51 Å and 1 C at 1.52 Å (N–C–C 104 to 116°)", "C5": "3 H at 1.09 Å and 1 N at 1.49 Å", "H1, H2, H3, H4, H6, H8, H9, H10, H11, H12, H13, H14, H15, H16, H17, H18 and H19": "1 C at 1.09 to 1.10 Å", "H5 and H7": "1 O at 0.98 Å, facing 1 Br at 2.31 to 2.35 Å (O–H···Br 173 to 174°)", "O": "2 H at 0.98 Å (105° apart)", "N": "4 C (1 at 1.49 and 3 at 1.51 Å)", "Br": "2 H at 2.31 and 2.35 Å (69° apart)"}, "lowest_mixture_of_other_formulas": [{"formula": "CH4", "space_group": "I-43m", "share_of_atoms": 0.542, "formation_energy_eV_per_atom": -0.258, "structure_is_from": "the Materials Project"}, {"formula": "NH4Br", "space_group": "P-43m", "share_of_atoms": 0.2, "formation_energy_eV_per_atom": -0.6, "structure_is_from": "the Materials Project"}, {"formula": "C", "share_of_atoms": 0.158}, {"formula": "H2O", "space_group": "R-3", "share_of_atoms": 0.1, "formation_energy_eV_per_atom": -1.067, "structure_is_from": "the Materials Project"}], "energy_above_that_mixture_meV_per_atom": 90}, "measured": ["Measured at 295 K: a = 8.271 Å, b = 8.312 Å, c = 8.630 Å, α = 81.43°, β = 78.23° and γ = 66.54° (Mahapatra et al., Soft matter, 2023; COD 1569069). The relaxed volume is 7.0% smaller. In the measured cell, the relaxed fractional coordinates put every atom but H within 0.19 Å of its measured place, and every H within 0.36 Å. A measured place of H is often rough, above all where it was found with X-rays, which hardly see H and put it too near the atom that it is bonded to."], "notes_on_the_results": {"notes": ["DFT reaches this structure both by itself and after a learned potential has taken the relaxation's first steps. No distortion of lower symmetry was looked for, except any that an order of spins or orbitals brings, so the crystal may be unstable against one.", "Its volume ends 7% smaller than in the measured structure from which it began. The calculation leaves out thermal and zero-point expansion.", "The strongest bonds, judged by their lengths, form separate C₁₆H₃₄N₂ and H₂O groups and single Br atoms, and the shortest contact between those is H–H at 2.22 Å. That joins two of one kind of part, and not parts of different kinds. Between atoms other than H it is O–Br at 3.28 Å.", "No moments survive from a start with parallel spins.", "The band gap is indirect, from the zone-boundary point k = (0, 0.5, 0.5) to Γ. The least direct gap lies at Γ. Here k is in the reciprocal axes of the conventional cell."]}, "run_times": {"relaxation_and_ground_state": ["The learned potential PET-MAD, first guess at the structure, which DFT may not use (60 atoms): 49 s on 4 vCPUs (AMD EPYC).", "r²SCAN+rVV10 single point, 2 runs (60 atoms, 3×3×3 k-mesh, spin-polarised): 13 to 16 s each on 16 vCPUs (AMD EPYC).", "r²SCAN+rVV10 relaxation, 4 runs (60 atoms): from 15 s (18 k-points, 5 steps) to 27 s (3×3×3 k-mesh, 11 steps) on 16 vCPUs (AMD EPYC), summing to 81 s.", "r²SCAN+rVV10 single point with band energies, 2 runs (60 atoms, 3×3×3 k-mesh): 10 s (bands at 29 k-points) and 17 s (bands at 107 k-points) on 16 vCPUs (AMD EPYC).", "Together these used 40 vCPU-minutes."]}}